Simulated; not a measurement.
{"step": "Sc(N(CH3)2)2* → Sc(N(CH3)2)* + N(CH3)2*", "face": "ScSi(010)", "about": "Part of a network of reactions for the thermal atomic layer deposition of ScSi on itself. The slab was cut from the crystal at rev-vdW-DF2's lattice (a = 3.975, b = 9.870, c = 3.658 Å), and is 7.6 Å thick, with its lowest 50% of atoms held and Sc and Si outermost. In rev-vdW-DF2 it had the lowest surface energy of 26 endings of 9 low-index faces that aren't polar, each in its smallest cell, at chemical potentials midway between those of the film's equilibria with its two neighbouring solids. In rev-vdW-DF2's tests of this slab with Cl, CO and an adatom, a finer k-mesh than the energies' moved an energy of adsorption by up to 0.01 eV (0.6%), a wider cell (where the site was the same) by 0.007 eV (0.3%), and more held layers by 0.02 eV (1.1%), where the percentages are of those energies' mean size. Its low work function can bring the program's warning of density in the vacuum, but 7.5 Å more vacuum moved the energies of HN(CH₃)₂, CH₃ and Br by at most 0.001 eV (0.1% of their binding).", "method": "Plane-wave PAW DFT in our DFT code. rev-vdW-DF2 made the structures and vibrations, from starts that learned potentials proposed, and r²SCAN+rVV10, optB88-vdW and RPBE are single points on those structures. optB88-vdW is close kin to rev-vdW-DF2, so their agreement shows little, and RPBE has no dispersion, so it binds large fragments too weakly. A star marks what is adsorbed. Each fragment is alone in its cell on a clean face, where a film that grows is crowded and rough. Energies are electronic, with no zero-point energy unless they say so. The slab is Sc32Si32, with its lowest 32 atoms held, in a cell of 1.16 nm² by 27.5 Å, with a dipole correction. Its k-mesh is 2×2 shifted for structures and 3×3 for energies, which are extrapolated from a Gaussian smearing of 0.2 eV. Each energy had a search for lower electronic states. rev-vdW-DF2's also tested for a magnet, and the other methods have spin only where it found one. Wavenumbers are with the slab held still, so by the reduced mass the stretch of a bond to one of its atoms is too low, by up to about half where that atom is much the lighter. Reactants and products are each at their lowest found, and apart, from runs that aren't among those timed here. Atoms count as bonded within 1.22 times the sum of their covalent radii plus 0.1 Å, and hollows of different stacking aren't told apart.", "search": "The learned potential PET-MAD began 18 scans and 40 guesses with the bonds half made, and refined the lowest, which it also tried at 24 other places. Another learned potential climbed from 32 copies of the lowest tops. DFT tried 4 of the lowest paths, and a lower one may exist. Moves between sites and conformers are taken to be faster than the step. One calculator jumped between all these structures, which is the likely cause of any warning on its trajectory's energy.", "known_errors": ["Against 15 barriers of small molecules on Ru, Rh, Ir and NiAl, derived from measurements (three are those of functionals that match molecular beams, one of them RPBE), the mean absolute error was 0.41 eV (46% of the mean size) in rev-vdW-DF2, 0.50 (55%) in r²SCAN+rVV10, 0.35 (39%) in optB88-vdW and 0.16 (18%) in RPBE. On average rev-vdW-DF2 put the 7 from the gas 0.56 eV (77%) too low, the 5 splittings on the surface 0.29 eV (31%) too low and the 3 recombinations 0.28 eV (22%) too high. In rev-vdW-DF2, 29 differences between them of over 0.2 eV (0.87 on average) were 58% off, and 86% had the right sign. So rev-vdW-DF2 missed our pass mark (0.2 eV and 25%, with differences under 50% off and 85% right in sign). RPBE met it. Trends between faces are barely tested. No measured case had a halogen, a precursor or a large ligand, or was on Mo or a silicide.", "In all 26 whole reactions that were checked against tabulated enthalpies (of metal halides, carbonyls and RuO₄), all four methods put the way from the gaseous precursor to the film too far uphill, by a mean 1.6 to 1.9 eV a molecule (47% to 57% of the mean size). Their spread doesn't show this error, and how it's shared among the steps is unknown.", "A random 162 steps were searched again on PET-MAD alone, about three times as hard and from another seed. In rev-vdW-DF2 its top was over 0.1 eV lower (about 14% of a typical barrier) in 24, and that much higher in 11. Only 10 of the lower ones were converged saddles that lead to the products, and those were at most 0.5 eV lower.", "As a test of the program alone, VASP made r²SCAN+rVV10 single points on the same structures for 1099 steps of smaller fragments without spin. Its barriers differed from our DFT code's by a mean 0.004 eV (0.6% of their mean size), and by at most 0.03."], "outcome": "The top is a saddle that was converged on DFT's forces, with a negative curvature along its mode. DFT relaxations from its two sides gave the structures before and after it. Those could stop at 0.05 eV/Å, so either may be a shelf and no true minimum.", "top_above_the_reactants_eV": {"rev-vdW-DF2": 1.14, "r²SCAN+rVV10": 1.23, "optB88-vdW": 1.13, "RPBE": 1.13, "range": "0.10 eV, 9% of their mean size (0.10 eV without RPBE)"}, "reaction_energy_eV": {"rev-vdW-DF2": 0.96, "r²SCAN+rVV10": 1.0, "optB88-vdW": 0.93, "RPBE": 0.73, "range": "0.27 eV, 30% of their mean size (0.07 eV without RPBE)", "signs": "agree"}, "rates": {"about": "By transition-state theory, at kT/h over the highest in free energy of the top and the two sides, with no tunnelling, diffusion or count of equivalent paths. Where two fragments meet, a constant is per site, and is to be multiplied by both coverages. The adsorbate's atoms vibrate harmonically on a rigid slab, with imaginary modes and those under 50 cm⁻¹ raised to that, which understates the entropy of what is loosely bound.", "°C": [200, 300, 400], "forward": {"rev-vdW-DF2_zero_point_change_to_the_top_eV": -0.03, "rev-vdW-DF2_prefactor_over_the_top_at_300_°C_per_s": "1.7e+13", "log10_rate_constant_per_s": {"rev-vdW-DF2": [1.4, 3.5, 5.0], "r²SCAN+rVV10": [0.5, 2.7, 4.3], "optB88-vdW": [1.5, 3.6, 5.1], "RPBE": [1.5, 3.6, 5.1], "range": [1.0, 0.9, 0.8], "range_without_RPBE": [1.0, 0.9, 0.8]}}, "backward": {"rev-vdW-DF2_zero_point_change_to_the_top_eV": -0.04, "rev-vdW-DF2_prefactor_over_the_top_at_300_°C_per_s": "2.1e+12", "log10_rate_constant_per_s": {"rev-vdW-DF2": [10.8, 11.1, 11.3], "r²SCAN+rVV10": [10.3, 10.7, 10.9], "optB88-vdW": [10.6, 10.9, 11.1], "RPBE": [8.5, 9.1, 9.6], "range": [2.3, 2.0, 1.7], "range_without_RPBE": [0.5, 0.4, 0.4]}}}, "in_rev-vdW-DF2": {"apart": {"Sc(N(CH3)2)2*": "Sc to 4 Sc and 1 Si; N to 1 Sc (×2)", "Sc(N(CH3)2)*": "Sc to 4 Sc and 1 Si; N to 1 Sc", "N(CH3)2*": "N to 2 Sc"}, "along_the_path": {"before": {"eV_against_the_top_on_the_structures_mesh": -1.12, "parting_Sc1–N15_Å": 2.14, "bonded": "Sc to 4 Sc and 1 Si; N to 1 Sc (×2)"}, "top": {"eV_against_the_top_on_the_structures_mesh": 0.0, "parting_Sc1–N15_Å": 3.98, "bonded": "Sc to 4 Sc and 1 Si; N to 1 Sc (×2); C to 1 Sc"}, "after": {"eV_against_the_top_on_the_structures_mesh": -0.13, "parting_Sc1–N15_Å": 4.45, "bonded": "Sc to 4 Sc and 1 Si; N to 1 Sc; N to 2 Sc"}}, "at_the_top": {"bonds_to_the_slab_Å": {"Sc1–Si(s)": [2.58], "Sc1–Sc(s)": [3.21, 3.25, 3.46, 3.48], "N6–Sc(s)": [2.27], "N15–Sc(s)": [2.13], "C16–Sc(s)": [2.65]}, "own_bonds_Å": {"Sc1–N6": 2.14, "C2–N6": 1.47, "Sc1–C7": 2.74, "N6–C7": 1.47, "C11–N15": 1.46, "N15–C16": 1.43}, "bader_charge_e": -0.73, "bader_charges_e": {"Sc1": 0.78, "C2": 0.3, "N6": -1.22, "C7": 0.27, "C11": 0.3, "N15": -1.16, "C16": 0.29}, "work_function_eV": {"clean": 2.93, "with_it": 2.83}, "d_band_centre_of_the_bonded_atoms_when_clean_eV": 1.38, "moment_of_the_cell_μB": 0.18, "largest_move_of_a_slab_atom_Å": 0.31, "wavenumbers_cm-1": "38 59 70 74 88 94 101 132 153 160 188 204 210 237 244 255 297 310 354 456 461 871 907 1034 1037 1053 1057 1097 1101 1111 1130 1191 1203 1355 1377 1386 1389 1402 1408 1415 1424 1436 1438 1452 1465 2559 2766 2806 2839 2843 2856 2860 2877 2879 2888 2889 2985", "structure_Å": "Sc1 0.00 0.00 2.10; C2 1.37 -2.74 3.12; H3 1.24 -3.83 3.18; H4 2.31 -2.54 2.59; H5 1.46 -2.35 4.15; N6 0.25 -2.11 2.40; C7 -1.01 -2.34 3.12; H8 -1.78 -1.61 2.79; H9 -0.88 -2.25 4.21; H10 -1.45 -3.34 2.91; C11 4.40 0.01 2.74; H12 5.51 0.04 2.75; H13 4.04 0.01 3.79; H14 4.11 -0.96 2.29; N15 3.82 1.11 1.98; C16 4.22 2.36 2.57; H17 5.34 2.53 2.52; H18 4.00 2.43 3.66; H19 3.70 3.21 2.08; Si(s) 0.16 0.12 -0.48; Sc(s) 0.33 -2.54 0.17; Sc(s) -0.15 2.80 0.06; Sc(s) -2.53 0.13 0.07; Sc(s) 2.92 0.28 0.24; Sc(s) 5.19 2.70 0.14"}}, "doubts": ["Some of these results are doubtful; see the notes after them."], "notes_on_the_results": {"doubts": ["On a rigid slab the saddle has no imaginary mode, so its lowest one is left out of the rates."]}, "run_times": ["a search for a fragment's poses with the learned potential PET-MAD (83 atoms): 487 s on 16 vCPUs (Intel Xeon).", "a search for a step's saddles with the learned potential PET-MAD (83 atoms): 1,386 s on 16 vCPUs (Intel Xeon).", "rev-vdW-DF2 search for a saddle and its ends in our DFT code, with the learned potential PET-MAD choosing the steps, 2 runs (83 atoms): 888 to 3,828 s each on 16 vCPUs (AMD EPYC, Intel Xeon).", "rev-vdW-DF2 relaxation of a slab in our DFT code (64 atoms): 66 s on 16 vCPUs (Intel Xeon).", "rev-vdW-DF2 single point on a slab in our DFT code, with a search for lower electronic states, 3 runs (64 to 83 atoms): 44 to 1,218 s each on 16 vCPUs (Intel Xeon).", "r²SCAN+rVV10 single point on a slab in our DFT code, with a search for lower electronic states, 2 runs (64 to 83 atoms): 309 to 796 s each on 16 vCPUs (Intel Xeon).", "optB88-vdW single point on a slab in our DFT code, with a search for lower electronic states, 2 runs (64 to 83 atoms): 57 to 351 s each on 16 vCPUs (AMD EPYC, Intel Xeon).", "RPBE single point on a slab in our DFT code, with a search for lower electronic states, 2 runs (64 to 83 atoms): 38 to 818 s each on 16 vCPUs (AMD EPYC, Intel Xeon).", "searches for saddles and their ends with a learned potential, and not DFT (83 atoms): 26 s on one shared H100.", "rev-vdW-DF2 force constants of an adsorbate by finite differences in our DFT code, 4 runs (83 atoms): 813 to 2,550 s each on 16 vCPUs (AMD EPYC, Intel Xeon)."]}